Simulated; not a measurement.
{"formula": "Y2MoSiO8", "space_group": "I-4", "property": "Seebeck coefficient against doping and temperature", "of": {"carriers": "electrons"}, "method": {"name": "Boltzmann equation at a constant relaxation time, on r²SCAN's bands with spin–orbit coupling", "program": "The DFT code and BoltzTraP2 26.3.1", "known_error": "In our only tests with gaps over 1 eV in r²SCAN, on three oxides and TiCoSb, whose gaps reach 2.2 eV, it fell short of all 14 measured coefficients, typically by a third."}, "notes": ["BoltzTraP2 interpolated the bands from 153 k-points that symmetry leaves distinct, and misses further points near the edges by about 1 meV.", "Each mass is that of one parabolic band with as many electrons and the same conductivity or Seebeck coefficient.", "While one sign of carrier conducts, the coefficient depends on how the relaxation time changes with energy, and not on its length. The second set of values has scattering in proportion to the density of states, which in doped crystals missed measurements by more, nearly always falling short, and sometimes had the wrong sign.", "The highest power factor is sought among the dopings of 10¹⁷ to 10²¹ per cm³ that give the coefficient the carriers' own sign, and leave the Fermi level within 0.5 eV of the gap.", "Doping only moves the Fermi level in the static crystal's bands, which is crude at 10²¹ per cm³. Phonon drag and polarons are left out, and whether the crystal can be so doped or so heated isn't calculated.", "The remaining notes are on the crystal's structure and ground state.", "The gap in r²SCAN is typically 20 to 30% too narrow, by our tests."], "caution": "Some of these results are doubtful; see the notes after them.", "structure": {"cell": {"a": 5.032, "c": 11.001}, "sites": [["Y", "2a", 0, 0, 0], ["Y", "2c", 0, 0.5, 0.25], ["Mo", "2b", 0, 0, 0.5], ["Si", "2d", 0, 0.5, 0.75], ["O", "8g", 0.1493, 0.2674, 0.4195], ["O", "8g", 0.1564, 0.7283, 0.8323]], "relaxed_in": "r²SCAN", "starting_structure": "a guess, made by putting other elements into another crystal's structure, and relaxing or resizing it with learned potentials"}, "values": {"net_doping_per_cm3": [1e+18, 1e+19, 1e+20, 1e+21], "seebeck_coefficient_microvolt_per_K": {"300 K": [-686, -488, -290, -100], "600 K": [-749, -551, -352, -157], "900 K": [-785, -587, -388, -191]}, "seebeck_coefficient_with_scattering_by_density_of_states_microvolt_per_K": {"300 K": [-664, -466, -268, -72], "600 K": [-720, -522, -323, -125], "900 K": [-770, -572, -374, -181]}, "seebeck_coefficient_by_axis_microvolt_per_K": {"a": {"300 K": [-686, -487, -289, -98], "600 K": [-746, -548, -349, -153], "900 K": [-780, -582, -383, -185]}, "c": {"300 K": [-734, -537, -348, -217], "600 K": [-882, -684, -486, -288], "900 K": [-903, -705, -506, -304]}}, "conductivity_over_relaxation_time_1e18_per_ohm_m_s": {"300 K": [0.0082, 0.082, 0.81, 7.1], "600 K": [0.006, 0.06, 0.59, 5.1], "900 K": [0.0042, 0.042, 0.42, 3.7]}, "conductivity_over_relaxation_time_by_axis_1e18_per_ohm_m_s": {"a": {"300 K": [0.012, 0.12, 1.2, 11], "600 K": [0.0088, 0.088, 0.87, 7.5], "900 K": [0.0061, 0.061, 0.6, 5.3]}, "c": {"300 K": [0.00024, 0.0024, 0.023, 0.28], "600 K": [0.00041, 0.0041, 0.041, 0.48], "900 K": [0.00052, 0.0052, 0.053, 0.56]}}, "fermi_level_above_the_conduction_band_bottom_eV": {"300 K": [-0.15, -0.09, -0.03, 0.06], "600 K": [-0.36, -0.24, -0.12, 0.02], "900 K": [-0.58, -0.4, -0.23, -0.03]}, "conductivity_mass_in_electron_masses": {"300 K": [3.4, 3.4, 3.5, 3.9], "600 K": [4.7, 4.7, 4.8, 5.5], "900 K": [6.6, 6.6, 6.7, 7.6]}, "seebeck_mass_in_electron_masses": {"300 K": [4.4, 4.4, 4.3, 3.6], "600 K": [3.6, 3.6, 3.6, 3.3], "900 K": [3.2, 3.2, 3.2, 3.0]}, "highest_power_factor_over_relaxation_time_1e10_W_per_m_K2_s": {"300 K": 9.3, "600 K": 13, "900 K": 14}, "doping_at_that_power_factor_per_cm3": {"300 K": 4e+20, "600 K": 7e+20, "900 K": 1e+21}, "seebeck_coefficient_at_that_power_factor_microvolt_per_K": {"300 K": -176, "600 K": -189, "900 K": -194}, "gap_of_these_bands_eV": 2.64}, "ground_state": {"method": "r²SCAN", "program": "dft", "energy_above_hull_meV_per_atom": 0, "magnetic_order": "none"}, "notes_on_the_results": {"notes": ["The bands have a gap of 2.64 eV, against a gap of 2.65 eV without spin–orbit coupling.", "Within 0.3 eV of their bottom, the conduction bands have minima at the zone-boundary point k = (0.5, 0.5, 0) (one valley), at the zone-boundary point k = (0, 0, 1) (one valley, 0.14 eV higher) and at the zone-boundary point k = (0, 0, 1) (one valley, 0.22 eV higher). Here k is in the reciprocal axes of the conventional cell. Valleys with a barrier of under 15 meV between them count as one.", "The values without an axis are for grains of all orientations side by side. It can conduct under 5% as well along c as it does at best, so the coefficient there is of little use."]}, "run_times": {"this_property": ["r²SCAN+SOC single point with band energies, 2 runs (12 atoms, 75 k-points): 17 s (bands at 49 k-points) and 40 s (bands at 144 k-points) on 16 vCPUs (Intel Xeon).", "BoltzTraP2, band interpolation and Boltzmann transport (12 atoms, 16 bands, 153 irreducible k-points): 6 s on 4 vCPUs (AMD EPYC).", "BoltzTraP2, band interpolation and search for valleys (12 atoms, 16 bands, 153 irreducible k-points): 3 s on 4 vCPUs (AMD EPYC).", "Together these used 16 vCPU-minutes."]}}